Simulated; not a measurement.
{"formula": "InVO4", "space_group": "Cmcm", "property": "the thermal expansion, the Grüneisen parameter, and the volume and bulk modulus when warm", "method": {"name": "quasi-harmonic phonons, starting from the crystal as relaxed in r²SCAN", "program": "The DFT code; the learned potential PET-OMAD; the learned potential PET-MAD; the learned potential PET-OMat", "settings": {"functional": "r2SCAN", "axes": false}, "run_in": "r²SCAN", "by_quantity": ["bulk modulus: r²SCAN, Reuss's bound at 300 K", "Grüneisen parameter: r²SCAN, quasi-harmonic to first order, at 300 K", "heat capacity: r²SCAN, quasi-harmonic to first order, at constant pressure, with the electrons' part, if any, at 300 K", "linear thermal expansion: r²SCAN, quasi-harmonic to first order, at 300 K; a mean over directions", "mean linear thermal expansion: r²SCAN, quasi-harmonic to first order; a mean over directions"], "in_general": "Phonons at a few wavevectors are calculated with the crystal pulled and pushed, after relaxing it in the chosen functional. Grüneisen's relation gives the expansion, at the volume of 0 K. Further anharmonicity and magnetic disorder are left out. For 50 simple crystals at 300 K, PBEsol and r²SCAN were typically 5–10% off measurement, and one time in ten a quarter off (Adachi, 2009; Corruccini and Gniewek, 1961; others). The DFT code gives the forces and stresses. Our own scripts take the compliance and the phonons by finite differences, and sum over the modes. Learned potentials, on structures that they relaxed, usually guide the choice of wavevectors and swelling.", "caveats": ["Learned potentials only chose its wavevectors and screened its stability.", "This first-order formula was chosen here over the full quasi-harmonic one because it matched measured expansions better, and this crystal may have been among those compared."]}, "caution": "Some of these results are doubtful; see the notes after them.", "structure": {"cell": {"a": 5.745, "b": 8.523, "c": 6.645}, "sites": [["In", "4a", 0, 0, 0], ["V", "4c", 0, 0.3599, 0.25], ["O", "8f", 0, 0.248, 0.0458], ["O", "8g", 0.2431, 0.9752, 0.25]], "relaxed_in": "r²SCAN", "starting_structure": "a measured one from the Crystallography Open Database"}, "values": {"mean_linear_thermal_expansion_at_300_K_by_r²SCAN_in_10⁻⁶/K": 4.8, "mean_linear_thermal_expansion_from_300_to_1000_K_by_r²SCAN_in_10⁻⁶/K": 6.0, "mean_Grüneisen_parameter_at_300_K_by_r²SCAN": 0.51, "thermal_pressure_coefficient_at_300_K_by_r²SCAN_in_MPa/K": 1.15, "Reuss_bulk_modulus_at_300_K_by_r²SCAN_in_GPa": "80.0 (and 80.8 at 0 K without vibrations)", "heat_capacity_at_constant_pressure_at_300_K_by_r²SCAN_in_J/(K·mol_of_atoms)": 18.4, "volume_at_300_K_with_vibrations_by_r²SCAN_in_Å³_per_atom": "13.67 (and 13.56 without them)", "mean_linear_thermal_expansion_at_300_K_in_the_full_quasi-harmonic_approximation_by_r²SCAN_in_10⁻⁶/K": 4.8, "share_of_the_positive_part_of_the_expansion_at_300_K_that_modes_with_a_negative_Grüneisen_parameter_cancel_by_r²SCAN_in_%": 9}, "notes_on_the_results": {"notes": ["Thermal expansion, quasi-harmonic to first order, in the DFT code with r²SCAN. The phonons are frozen waves at 2 special wavevectors, in supercells of up to 48 atoms, with the crystal pulled and pushed by up to 0.8%. As a check, a set that samples the zone more coarsely (one special wavevector, in a supercell of 24 atoms) gives a mean coefficient of 4.9 × 10⁻⁶/K and a mean Grüneisen parameter of 0.52. Both sets were chosen by the learned potentials PET-OMAD and PET-MAD, which give 5.5 and 4.8 × 10⁻⁶/K for the mean coefficient, on structures that the potentials relaxed and DFT didn't.", "At 300 K the mean linear coefficient is 4.8 × 10⁻⁶/K. The mean coefficient is 1.3 at 100 K, 3.5 at 200 K, 5.4 at 400 K, 5.8 at 500 K, 6.2 at 700 K, 6.5 at 1000 K and 6.6 at 1300 K, and averages 6.0 from 300 to 1000 K. The modes and the stiffness are kept as at 0 K, so a real crystal's coefficient usually rises further when hot.", "At 300 K the coefficient is the mean Grüneisen parameter, 0.51, times the heat capacity, 2.24 J/(K cm³), over three times the bulk modulus, 80.2 GPa by Reuss's bound, all at the volume that zero-point motion gives at 0 K. The first two multiply to the thermal pressure coefficient, by which the pressure rises at fixed volume: 1.15 MPa/K. The full quasi-harmonic approximation, which lets the crystal soften as it swells and here, as a simplification, takes each frequency as a straight line in the strain, gives 4.8 × 10⁻⁶/K, and in insulators tends to overshoot.", "The lowest third of the modes, at 146 cm⁻¹ on average and with 41% of their kinetic energy on O, have a Grüneisen parameter of 0.21, and add 0.9 × 10⁻⁶/K to the mean coefficient. For the middle third (324 cm⁻¹, 78% on O) those are 0.69 and 2.4, and for the highest (710 cm⁻¹, 81% on O) 0.83 and 1.5. In the coarser set of wavevectors the parameters differ from these by up to 0.04, and the frequencies by up to 2%. Modes with a negative Grüneisen parameter cancel 9% of what the rest adds. In the coarser set that share is 6%.", "Zero-point motion changes the static crystal's volume by +0.62%, and warming to 300 K by a further +0.21%, which makes 13.67 Å³ per atom. That takes the bulk modulus from the static crystal's 80.8 GPa to 80.0. The heat capacity at 300 K is 18.4 J/(K·mol of atoms) at constant volume, and 18.4 at constant pressure.", "The calculated modes' frequencies follow, in cm⁻¹ at the volume of 0 K, with each one's Grüneisen parameter under an even pressure in brackets. At q = (1/2, 0, 1/4), which stands for 50.0% of the zone: 79 (−0.70), 94 (−0.13), 100 (−0.27), 101 (0.34), 131 (0.46), 149 (0.76), 151 (0.67), 156 (0.52), 191 (−0.14), 197 (−0.04), 205 (0.41), 234 (0.58), 237 (0.39), 243 (0.83), 285 (0.69), 296 (1.11), 310 (0.93), 320 (1.05), 333 (0.67), 345 (1.05), 353 (0.20), 364 (0.29), 406 (0.46), 408 (0.32), 428 (0.90), 431 (1.28), 442 (1.28), 475 (1.09), 719 (0.85), 733 (0.80), 764 (0.79), 820 (0.65), 915 (0.28), 917 (0.27), 937 (0.16), 954 (0.18). At q = (0, 1/2, 1/4), which stands for 50.0% of the zone: 56 (−0.28), 69 (−0.27), 96 (−0.25), 99 (0.15), 109 (0.37), 136 (0.63), 159 (0.75), 164 (−0.35), 178 (−0.25), 205 (0.44), 216 (0.51), 230 (0.46), 230 (1.51), 241 (1.01), 243 (−0.26), 265 (1.66), 314 (1.42), 336 (0.38), 353 (1.19), 362 (0.44), 363 (0.27), 373 (0.35), 391 (1.18), 396 (0.31), 411 (0.42), 437 (1.35), 454 (1.12), 486 (0.99), 671 (1.00), 689 (0.95), 791 (0.74), 809 (0.69), 903 (0.23), 918 (0.23), 939 (0.17), 988 (0.12). Here q is in the reciprocal axes of the conventional cell.", "In DFT the crystal is stable at the wavevectors that were calculated, near the volume that zero-point motion gives it, and hasn't been tested elsewhere. It is stable throughout the zone in the learned potentials PET-OMAD, PET-MAD and PET-OMat, on structures that the potentials relaxed and DFT didn't. Left out are defects, melting and other changes of phase, and any anharmonicity beyond the modes' shift with strain."]}, "run_times": {"this_calculation": ["The learned potential PET-OMAD, relaxation, and quasi-harmonic phonons in supercells (12-atom unit cell): 71 s on 4 vCPUs (AMD EPYC).", "The learned potential PET-MAD, relaxation, and quasi-harmonic phonons in supercells (12-atom unit cell): 98 s on 4 vCPUs (AMD EPYC).", "The learned potential PET-OMat, relaxation, and quasi-harmonic phonons in supercells (12-atom unit cell): 44 s on 4 vCPUs (AMD EPYC).", "r²SCAN single point, 38 runs: from 8 s (12 atoms, 144 k-points) to 1.8 min (24 atoms, 36 k-points) on 4 vCPUs, summing to 25 min.", "r²SCAN single point, 40 runs (48 atoms): from 27 s to 61 s (both of those: 18 k-points) on 16 vCPUs, summing to 26 min.", "Together these used 8.8 vCPU-hours."]}}